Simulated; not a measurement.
{"material": "perovskite SrTiO₃, as a (110) film clamped to the lattice of CaRuO₃", "wanted": "its permittivity, soft modes and gap, as a capacitor's dielectric", "series": ["perovskite SrTiO₃, as a (hkl) film clamped to the lattice of CaRuO₃: the film's plane changes", "perovskite SrTiO₃, as a (110) film clamped to the lattice of an electrode: the electrode changes"], "method": "Plane-wave PAW DFT in VASP 6.6.1 (a patched build, r10), at 0 K and without spin, in a neutral periodic cell, Sr₄Ti₄O₁₂. It has a cutoff of 600 eV, mostly the GW potentials, a correction for Pulay stress, and 16 k-points, moved a quarter of a step off Γ. The learned potential PET-MAD searched for distortions from 34 shaken starts, in 2 orientations, and PBEsol relaxed its lowest minimum. Each functional relaxed the atoms and the lattice itself, and went on downhill wherever a vibration at Γ was unstable, alone or with a strain, whose stiffness was taken from the learned potential. So only distortions with this cell's period were tried. The film is a bulk cell with no surfaces, which can stretch and shear out of its plane. Its strain is counted from the stress-free cell's lattice in the same functional, made cubic at its own volume, and is positive in tension. The electrode gives only its lattice, which is relaxed in that functional without spin. The misfit is between the two crystals' lattices, each averaged to its ideal phase's symmetry. Force constants are by central differences: along all 57 directions in PBEsol, and along the soft and polar ones (11 in r²SCAN+rVV10 and 12 in the LDA) in the others, with PBEsol's between the rest. Optical permittivities and Born charges are by perturbation theory, which VASP doesn't have for meta-GGAs. So each permittivity that is labelled r²SCAN+rVV10 has that functional's structure and forces, but PBEsol's optical part and Born charges on that structure. For fields of 1 MV/cm, the atoms are relaxed at fixed strain under the field's forces on their zero-field Born charges, with the symmetry that the field leaves. Gaps are on a finer mesh through Γ. A hybrid's is for the r²SCAN+rVV10 structure, as PBEsol's gap there plus the hybrid's change from it on a coarse mesh. The dielectric-dependent hybrid is PBE0 with its share of exact exchange set to 1 over PBEsol's mean optical permittivity there.", "definitions": "Permittivities are relative and at fixed strain, for one domain with classical ions at 0 K, and have no part from moving walls, hopping defects or carriers. a, b and c are the conventional axes of the ideal perovskite structure, as this cell deforms them. Where it shears them, values along a, b and c are along the three perpendicular directions that lie nearest to them. A mean is a third of the trace. A numerical range is for every force constant being 0.1 eV/Å² stiffer or softer, and a permittivity is given as over a value where a direction that carries a dipole is too flat to resolve. The permittivity between two fields is the change in electric displacement over the change in field, each applied to the relaxed cell. An axis's soft mode is the lowest transverse vibration that gives at least a tenth of the ions' permittivity along it, or else the one that gives most. Where several give about a tenth, a slight change in the forces can change which that is. Even with no strain, a film's plane can split equal vibrations, and so their share. A negative frequency is an imaginary one. A polar distortion is one that allows a polarisation which the ions on their ideal sites wouldn't, and may be only a dopant's off-centring. Shifts are from the nearest ideal sites, less the anions' mean shift. Their polarisation has no part from the electrons, and includes that of the atoms that move around a dopant or vacancy, which isn't ferroelectricity. Space groups hold within 0.012 Å, and coordinations are Hoppe's effective ones. A cell's framework is the bonds of the cations on Ti's sites, up to 1.3 times each one's mean length. The cell counts as its phase while it keeps most of the ideal framework's bonds, gains few others, and keeps roughly its shape, so it may be tilted, distorted, or rebuilt around a dopant.", "known_errors": ["Against measurements, where the first method is judged by marks that were set beforehand. In these checks alone, a cell with any polar distortion counts as having a 1/ε of 0, since none of the measured crystals is ferroelectric.", "1/ε of titanates and KTaO₃ at room temperature, in r²SCAN+rVV10, PBEsol and the LDA: 5 values are off by a mean 46%, 61% and 32%, or with signs −43%, −61% and −12% (mark 20%). That misses. Scored again afterwards, with each polar cell's own permittivity: 5 values are off by a mean 36%, 42% and 32%, or with signs −33%, −41% and −12%.", "1/ε of rutile, titanates and BaZrO₃ under 50 K, in r²SCAN+rVV10, PBEsol and the LDA: 6 values are off by a mean 32%, 49% and 31%, or with signs −27%, −49% and −2.7% (mark 20%). That misses.", "1/ε between undoped oxides or their axes, in r²SCAN+rVV10, PBEsol and the LDA: 20 changes are off by 23%, 24% and 26% of their mean size (mark 50%); the sign is right in 20, 20 and 20 of 20 (mark 80%). That passes. Scored again afterwards, with each polar cell's own permittivity: 20 changes are off by 24%, 26% and 26% of their mean size; the sign is right in 20, 19 and 20 of 20.", "Whether a crystal, alloy or strained film is ferroelectric when cold, in r²SCAN+rVV10, PBEsol and the LDA: it's right in 17, 15 and 17 of 19 (mark 80%). That passes.", "Anatase's soft mode under strain, with no measurement on strained rutile, in r²SCAN+rVV10, PBEsol and the LDA: 3 changes are off by 113%, 121% and 62% of their mean size (mark 50%); the sign is right in 3, 3 and 3 of 3 (mark 100%). That misses.", "SrTiO₃'s permittivity between ±1 MV/cm at room temperature, from a fit that is probably extrapolated, and which of two directions in rutile a field lowers more, in r²SCAN+rVV10, PBEsol and the LDA: 1 value is off by 39%, 54% and 17%, or with signs 39%, 54% and 17% (mark 30%); the sign is right in 1, 1 and 1 of 1 (mark 100%). That misses.", "Undoped oxides' soft modes at room temperature, in r²SCAN+rVV10, PBEsol and the LDA: 11 values are off by a mean 17%, 27% and 15%, or with signs −14%, −27% and −9% (mark 15%). That misses.", "Lattice constants from rutile to RuO₂, IrO₂ and SnO₂, in r²SCAN+rVV10, PBEsol and the LDA: 6 changes are off by 10%, 17% and 16% of their mean size (mark 20%); the sign is right in 6, 6 and 6 of 6 (mark 100%). That passes.", "Undoped oxides' lattice constants at room temperature, in r²SCAN+rVV10, PBEsol and the LDA: 12 values are off by a mean 0.2%, 0.3% and 1.2%, or with signs −0.2%, −0.3% and −1.2% (mark 0.5%). That passes.", "Undoped oxides' optical permittivity, which for the first method is PBEsol's on its structure, in r²SCAN+rVV10, PBEsol and the LDA: 7 values are off by a mean 15%, 16% and 15%, or with signs 15%, 16% and 15% (mark 10%). That misses.", "Undoped oxides' gaps, mostly optical ones, in HSE06, the dielectric-dependent hybrid, r²SCAN+rVV10, PBEsol and the LDA: 18 values are off by a mean 8%, 6%, 29%, 42% and 40%, or with signs −2.6%, 3.0%, −29%, −42% and −40% (mark 10%); 11 changes are off by 38%, 20%, 38%, 48% and 43% of their mean size (mark 50%); the sign is right in 10, 11, 10, 9 and 10 of 11 (mark 80%). That passes.", "Undoped SrTiO₃ is slightly ferroelectric here in r²SCAN+rVV10 and PBEsol, but not in the LDA, so a change that undoes this can raise its permittivity. The real crystal isn't polar even when cold, because of its ions' quantum motion, which is left out here.", "A ferroelectric cell's permittivity is that of one frozen domain. So a dopant or strain that makes it more polar can lower it here, and yet raise it at room temperature, by bringing the Curie point nearer. No such permittivity has a check against measurements.", "A finer k-mesh moved a soft mode's force constant by up to 0.1 eV/Å² in rutile, anatase and SrTiO₃, which is about 3% of a permittivity of 100, and 30% of one of 1,000. Equivalent axes can differ by as much. Four cases were repeated whole on finer meshes, which moved their gaps by under 1%.", "In the first 63 repeats in Quantum ESPRESSO, with other potentials, PBEsol's 1/ε differed by a median 3%. Soft crystals differed more: KTaO₃'s permittivity was about 330 here and 2,500 there, and BaO's 109 and 75.", "The learned potential slightly favours polar forms. Of the first 135 cells that were searched again from another seed, two ended lower, by 1 and 4 meV per formula unit. "], "doubts": ["Some of these results are doubtful; see the notes after them."], "static_permittivity_normal_to_the_film": {"r²SCAN+rVV10": 1220, "PBEsol": 332, "LDA": 436}, "static_permittivity_along_a_b_c": {"r²SCAN+rVV10": [840, 840, 112], "PBEsol": [400, 400, 125], "LDA": [430, 430, 96.2]}, "mean_static_permittivity": {"r²SCAN+rVV10": 590, "PBEsol": 308, "LDA": 319}, "principal_static_permittivities": {"r²SCAN+rVV10": [112, 450, 1220], "PBEsol": [125, 332, 467], "LDA": [96.2, 424, 436]}, "optical_permittivity_along_a_b_c": {"PBEsol on the r²SCAN+rVV10 structure": [6.32, 6.32, 6.32], "PBEsol": [6.26, 6.26, 6.3], "LDA": [6.38, 6.38, 6.34]}, "normal to the film": {"static_permittivity's_numerical_range": {"r²SCAN+rVV10": [860, 2130], "PBEsol": [297, 376], "LDA": [380, 510]}, "permittivity_between_fields_of_±1_MV_per_cm": {"r²SCAN+rVV10": 248, "PBEsol": 268, "LDA": 201}, "polarisation_gained_in_each_field_uC_per_cm2": {"r²SCAN+rVV10": [27.14, 16.63], "PBEsol": [35.48, 11.82], "LDA": [17.71, 17.71]}, "energy_stored_in_each_field_J_per_cm3": {"r²SCAN+rVV10": [5.81, 5.65], "PBEsol": [4.85, 4.7], "LDA": [6.55, 6.55]}}, "soft_mode_along_a_b_c_per_cm": {"r²SCAN+rVV10": [47, 47, 151], "PBEsol": [55, 55, 139], "LDA": [78, 78, 157]}, "its_share_of_the_ions'_permittivity": {"r²SCAN+rVV10": [0.73, 0.73, 0.82], "PBEsol": [0.34, 0.34, 0.77], "LDA": [0.5, 0.5, 0.73]}, "the_cell's_lowest_and_highest_optical_vibration_per_cm": {"PBEsol": [55, 845]}, "gap_eV": {"r²SCAN+rVV10": 2.39, "PBEsol": 2.05, "LDA": 2.03, "HSE06": 3.5, "dielectric-dependent hybrid": 3.41}, "dielectric-dependent_hybrid's_share_of_exact_exchange": 0.158, "space_group": {"r²SCAN+rVV10": "Imm2, with a polar distortion", "PBEsol": "Imm2, with a polar distortion", "LDA": "Imma"}, "a_b_c_A": {"r²SCAN+rVV10": [3.884, 3.885, 3.816], "PBEsol": [3.881, 3.881, 3.808], "LDA": [3.846, 3.846, 3.772]}, "angles_deg": {"r²SCAN+rVV10": [90.0, 90.0, 88.0], "PBEsol": [90.0, 90.0, 87.9], "LDA": [90.0, 90.0, 87.8]}, "volume_per_formula_unit_A3": {"r²SCAN+rVV10": 57.56, "PBEsol": 57.32, "LDA": 55.76}, "mean_polar_shift_of_Ti_along_a_b_c_A": {"r²SCAN+rVV10": [-0.016, -0.015, 0.0], "PBEsol": [-0.035, -0.035, 0.0], "LDA": [0.0, 0.0, 0.0]}, "polarisation_of_the_ions'_shifts_by_formal_charges_uC_per_cm2": {"r²SCAN+rVV10": 3.2, "PBEsol": 7.0, "LDA": 0.0}, "mean_angle_at_the_anions_that_join_octahedra_deg": {"r²SCAN+rVV10": 170.2, "PBEsol": 168.6, "LDA": 167.8}, "as_a_film": {"normal_along_a_b_c": [0.71, 0.71, 0.0], "electrode's_a_A": {"r²SCAN+rVV10": [3.816], "PBEsol": [3.808], "LDA": [3.772]}, "strain_of_a_that_sets_the_plane_percent": {"r²SCAN+rVV10": [-2.08], "PBEsol": [-2.17], "LDA": [-2.11]}, "mean_stress_in_the_plane_GPa": {"r²SCAN+rVV10": -7.9, "PBEsol": -7.4, "LDA": -7.9}, "energy_over_the_stress-free_cell_meV_per_formula_unit": {"r²SCAN+rVV10": 55.8, "PBEsol": 53.2, "LDA": 54.6}}, "what_explains_them_in_r²SCAN+rVV10": {"by_element": {"Sr": {"mean_bond_A": 2.701, "shortest_bond_A": 2.563, "coordination": 11.3, "largest_shift_A": 0.02, "mean_PBEsol_born_charge_along_a_b_c_e": [2.55, 2.55, 2.51]}, "Ti": {"mean_bond_A": 1.937, "shortest_bond_A": 1.919, "coordination": 6.0, "largest_shift_A": 0.02, "mean_PBEsol_born_charge_along_a_b_c_e": [7.2, 7.2, 7.38]}, "O": {"largest_shift_A": 0.21, "mean_PBEsol_born_charge_along_a_b_c_e": [-3.25, -3.25, -3.3]}}, "framework's_bonds": {"ideal": 24, "lost": 0, "new": 0}, "valence_edge": {"over_the_mean_potential_at_the_oxygen_cores_eV": 122.16, "elements'_shares": {"O": 0.97}}, "conduction_edge": {"over_the_mean_potential_at_the_oxygen_cores_eV": 124.55, "elements'_shares": {"Ti": 0.93}}}, "changes": {"from": "perovskite SrTiO₃, as a (110) film at 0% biaxial strain", "1000 over the static permittivity normal to the film": {"r²SCAN+rVV10": -1.3, "PBEsol": -1.4, "LDA": 1.2, "methods_agree_on_the_sign": "no", "note": "In r²SCAN+rVV10 this change is only an estimate, since a direction in the cell that it's compared with is too flat to resolve. With a force constant of 0.02 eV/Å² there, 1000 over that cell's permittivity is 2.1, but it could be from 0 to 2.9."}, "1000 over the mean static permittivity": {"r²SCAN+rVV10": 0.1, "PBEsol": -0.1, "LDA": 2.9, "methods_agree_on_the_sign": "too close to tell", "note": "In r²SCAN+rVV10 this change is only an estimate, since a direction in the cell that it's compared with is too flat to resolve. With a force constant of 0.02 eV/Å² there, 1000 over that cell's permittivity is 1.6, but it could be from 0 to 2.5."}, "the permittivity between fields of ±1 MV/cm normal to the film": {"r²SCAN+rVV10": -32.0, "PBEsol": -42.0, "LDA": -36.0, "methods_agree_on_the_sign": "yes"}, "the gap, in eV": {"r²SCAN+rVV10": 0.0, "PBEsol": -0.06, "LDA": 0.06, "HSE06": -0.01, "dielectric-dependent hybrid": -0.02, "methods_agree_on_the_sign": "no"}}, "r²SCAN+rVV10_structure": {"cell_A": [[3.884, 0.068, -3.816], [3.884, 0.068, 3.816], [-0.135, -7.769, 0.0]], "fractional_positions": {"Sr": "0.0003 0.0003 0.4997; 0.9987 0.9987 0.0013; 0.4987 0.4987 0.5013; 0.5003 0.5003 0.9997", "Ti": "0.9989 0.4984 0.7513; 0.9984 0.4989 0.2513; 0.4984 0.9989 0.7513; 0.4989 0.9984 0.2513", "O": "0.9822 0.5191 0.4994; 0.0191 0.4822 0.9994; 0.2696 0.2696 0.7307; 0.5191 0.9822 0.4994; 0.2318 0.2318 0.2680; 0.4822 0.0191 0.9994; 0.2318 0.7693 0.7494; 0.2693 0.7318 0.2494; 0.7693 0.2318 0.7494; 0.7318 0.7318 0.7680; 0.7318 0.2693 0.2494; 0.7696 0.7696 0.2307"}}, "notes_on_the_results": {"doubts": ["In r²SCAN+rVV10 a vibration that carries a dipole is so soft that the static permittivity normal to the film is uncertain by more than 20%.", "The functionals differ more than twofold on the static permittivity normal to the film.", "The cell has a polar distortion in r²SCAN+rVV10 and PBEsol but not in the LDA, so their static permittivities lie on opposite sides of a polar instability.", "In r²SCAN+rVV10 and PBEsol a field of 1 MV/cm seems to switch the cell to another polarisation or form, which may even lie slightly lower, so the permittivity between the fields includes that jump, and may not be reversible.", "In r²SCAN+rVV10 and PBEsol the cell is polar, so its permittivity may be a frozen ferroelectric's, and far from that at room temperature."]}, "run_times": ["a search with the learned potential PET-MAD, 3 runs (20 atoms): 84 to 157 s each on 16 vCPUs (AMD EPYC).", "PBEsol relaxation in VASP, 5 runs (20 atoms): 125 to 4,984 s each on 16 vCPUs (AMD EPYC).", "PBEsol forces on displaced atoms in VASP, 5 runs (20 atoms): 483 to 1,289 s each on 16 vCPUs (AMD EPYC, Intel Xeon).", "r²SCAN+rVV10 relaxation in VASP, 4 runs (20 atoms): 293 to 2,791 s each on 16 vCPUs (AMD EPYC, Intel Xeon).", "PBEsol permittivity and Born charges by perturbation theory in VASP, 3 runs (20 atoms): 478 to 1,308 s each on 16 vCPUs (AMD EPYC).", "r²SCAN+rVV10 forces on displaced atoms in VASP, 6 runs (20 atoms): 391 to 840 s each on 16 vCPUs (AMD EPYC, Intel Xeon).", "r²SCAN+rVV10 relaxation under constant forces in VASP, 3 runs (20 atoms): 755 to 1,362 s each on 16 vCPUs (AMD EPYC, Intel Xeon).", "r²SCAN+rVV10 levels on a fine mesh in VASP (20 atoms): 299 s on 16 vCPUs (AMD EPYC).", "PBEsol relaxation under constant forces in VASP, 2 runs (20 atoms): 291 to 481 s each on 16 vCPUs (AMD EPYC).", "PBEsol levels on a fine mesh in VASP, 3 runs (20 atoms): 176 to 249 s each on 16 vCPUs (AMD EPYC).", "LDA relaxation in VASP, 3 runs (20 atoms): 228 to 1,035 s each on 16 vCPUs (AMD EPYC, Intel Xeon).", "LDA forces on displaced atoms in VASP, 3 runs (20 atoms): 135 to 584 s each on 16 vCPUs (AMD EPYC).", "LDA permittivity and Born charges by perturbation theory in VASP (20 atoms): 454 s on 16 vCPUs (AMD EPYC).", "LDA relaxation under constant forces in VASP (20 atoms): 314 s on 16 vCPUs (Intel Xeon).", "LDA levels on a fine mesh in VASP (20 atoms): 169 s on 16 vCPUs (AMD EPYC).", "HSE06 single point in VASP, 2 runs (20 atoms): 371 to 394 s each on 32 vCPUs (AMD EPYC).", "dielectric-dependent hybrid single point in VASP (20 atoms): 353 s on 32 vCPUs (Intel Xeon)."]}